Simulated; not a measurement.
{"formula": "KTlTcCl6", "space_group": "P-31c", "property": "altermagnetism and spin splitting", "method": {"name": "r²SCAN+rVV10", "program": "dft", "known_error": "Its classing of a given order agreed with a second analysis for all 137 antiferromagnets in our tests, so it is as sure as the calculated order and structure."}, "notes": ["These values belong to the calculated collinear order, which may well not be the real one, and another order would have others.", "In the calculated order, spins are opposed in all of the Tc–Tc pairs at 7.05 Å and in none at 7.44 Å. The real crystal's pattern can be another.", "The values leave out spin–orbit coupling.", "The remaining notes are on the crystal's structure and ground state.", "Without a U, the gap in r²SCAN+rVV10 of a compound with moments on an open d shell can be several times too narrow.", "r²SCAN+rVV10 can choose the wrong magnetic order, or give one to a crystal that really has none."], "structure": {"cell": {"a": 7.441, "c": 11.177}, "sites": [["K", "2c", "1/3", "2/3", 0.25], ["Tl", "2b", 0, 0, 0], ["Tc", "2d", "2/3", "1/3", 0.25], ["Cl", "12i", 0.0737, 0.4077, 0.6278]], "relaxed_in": "r²SCAN+rVV10", "starting_structure": "a calculated one from the Alexandria database"}, "values": {"is_altermagnet": false, "largest_spin_moment_within_a_sphere_μB": 2.05}, "ground_state": {"method": "r²SCAN+rVV10", "program": "dft", "energy_above_hull_meV_per_atom": 91, "magnetic_order": "antiferromagnetic"}, "notes_on_the_results": {"notes": ["It isn't an altermagnet, since an inversion takes one spin's atoms to the other's, which makes the two spins' bands the same at every k-point. None of the orders that were searched is one."]}}